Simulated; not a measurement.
{"formula": "NaTeO2Cl", "space_group": "P2_1/m", "property": "Bader charges", "method": {"name": "r²SCAN, with Bader's analysis of the density", "program": "our DFT code", "known_error": "In our tests on over 100 crystals, our DFT code's and VASP's mean charges of an element differed by 0.01 e in the median, and by about 0.3 e at most, in perchlorates, where our DFT code's match a calculation with all the electrons."}, "notes": ["A Bader charge is not an oxidation state: in a salt it's usually smaller, and in an alloy it also counts how the atoms share the space.", "Our own script averages the atoms' charges, and gives any maximum of the density on a bond between two like atoms of a non-metal or metalloid to those atoms.", "The values leave out spin–orbit coupling.", "The remaining notes are on the crystal's structure and ground state.", "The gap in r²SCAN is typically 20 to 30% too narrow, by our tests."], "values": {"mean_charges_e": {"Na": 0.89, "Te": 2.36, "Cl": -0.77, "O": -1.24}, "mean_basin_volumes_Å3": {"Na": 9.0, "Te": 18.0, "Cl": 33.4, "O": 15.7}}, "structure": {"cell": {"a": 6.115, "b": 4.024, "c": 7.603, "beta": 101.53}, "sites": [["Na", "2e", 0.2014, 0.25, 0.4475], ["Te", "2e", 0.1607, 0.25, 0.8948], ["Cl", "2e", 0.5678, 0.25, 0.2885], ["O", "2e", 0.9315, 0.25, 0.055], ["O", "2e", 0.9756, 0.25, 0.676]], "relaxed_in": "r²SCAN", "starting_structure": "a calculated one, made by putting other elements into a structure from the Materials Project or the Crystallography Open Database and relaxing it with the learned potential PET-OMat"}, "ground_state": {"method": "r²SCAN", "program": "our DFT code", "energy_above_hull_meV_per_atom": 23, "magnetic_order": "none"}, "run_times": {"this_property": ["Our DFT code, r²SCAN single point with Bader charges (10 atoms, 200 k-points): 12 s on 4 vCPUs (AMD EPYC)."]}}